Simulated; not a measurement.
{"formula": "Fe3Sb4O6F6", "space_group": "R3m", "property": "dielectric response", "method": {"name": "r²SCAN+U (U = 2.5 eV on Fe) finite displacements for the vibrations and the Born charges, by forces and Berry phases, and HSE06 perturbation theory for the electronic permittivity, at 0 K, in its magnetic order", "program": "dft", "known_error": "In our tests of this method on magnetic insulators in which HSE06 gave a value, most of them with a U, the electronic permittivity was typically 5% from the measured one (12 crystals, whose mean errors reached 10%), and the static one typically 7% (15, many measured at room temperature, whose mean errors reached 21%)."}, "notes": ["Perturbation theory here doesn't take r²SCAN with spin, so the electronic permittivity is HSE06's, on the same structure.", "The indices and the reflectance, at normal incidence, hold well below the gap and above the vibrations, and the polarisability is by Clausius and Mossotti's relation. A single permittivity is a mean over directions, and the single index and the reflectance follow from the mean electronic permittivity. The principal indices are listed lowest first, and the birefringence is their spread.", "Tensors have x along a and y in the plane of a and b, and a Born tensor is that of the atom at its site's listed position, with a row for each direction of the field. An element's sites are numbered in the structure's order.", "The listed frequencies are harmonic, at Γ and transverse, with each degenerate set given once, and a negative one is imaginary. Stability away from Γ wasn't calculated.", "The values leave out spin–orbit coupling.", "The remaining notes are on the crystal's structure and ground state.", "In our tests on oxides, the gap in r²SCAN with a U missed measured ones by 0.5 eV on average, and was about as often too wide as too narrow.", "r²SCAN+U can choose the wrong magnetic order, or give one to a crystal that really has none.", "With a U, an order of the d orbitals can distort a crystal far more than it really does."], "caution": "Some of these results are doubtful; see the notes after them.", "values": {"static_permittivity": null, "electronic_permittivity": 3.29, "ionic_permittivity": null, "refractive_index": 1.81, "principal_refractive_indices": [1.814, 1.814, 1.817], "birefringence": 0.003, "reflectance_below_the_gap": 0.084, "electronic_polarisability_Å3_per_formula_unit": 29.5, "static_permittivity_tensor": null, "electronic_permittivity_tensor": [[3.29, 0, 0], [0, 3.29, 0], [0, 0, 3.3]], "born_charges_e": [{"site": "Fe", "mean": 2.42, "tensor": [[2.48, -0.09, 0.16], [-0.09, 2.38, -0.09], [0.16, -0.09, 2.41]]}, {"site": "Sb1", "mean": 3.06, "tensor": [[3.22, 0, 0], [0, 3.22, 0], [0, 0, 2.73]]}, {"site": "Sb2", "mean": 3.15, "tensor": [[2.97, 0.2, 0.11], [0.2, 3.2, -0.06], [0.12, -0.07, 3.28]]}, {"site": "O1", "mean": -1.87, "tensor": [[-1.84, 0.57, 0.54], [0.57, -1.18, -0.31], [0.53, -0.3, -2.59]]}, {"site": "O2", "mean": -1.89, "tensor": [[-1.85, -0.74, -0.35], [-0.74, -2.71, 0.2], [-0.36, 0.21, -1.11]]}, {"site": "F", "mean": -1.42, "tensor": [[-1.51, -0.26, 0.22], [-0.11, -1.3, 0.26], [0.33, 0.1, -1.45]]}], "infrared_active_frequencies_cm-1": [-29, 85, 92, 94, 128, 129, 154, 157, 157, 171, 177, 179, 182, 254, 255, 257, 258, 294, 296, 341, 384, 404, 474, 475, 500, 546, 588, 726, 728], "permittivity_that_each_adds": null, "other_optical_frequencies_cm-1": [-448, -19, 98, 132, 185, 270, 582], "highest_polar_longitudinal_frequency_cm-1": 780}, "structure": {"cell": {"a": 11.791, "c": 7.104}, "sites": [["Fe", "9b", 0.1654, 0.8346, 0], ["Sb", "3a", 0, 0, 0.9845], ["Sb", "9b", 0.1043, 0.8957, 0.5598], ["O", "9b", 0.0813, 0.9187, 0.8322], ["O", "9b", 0.2519, 0.7481, 0.1675], ["F", "18c", 0.001, 0.2546, 0.1714]], "relaxed_in": "r²SCAN+U (U = 2.5 eV on Fe)", "starting_structure": "a calculated one from the Open Quantum Materials Database"}, "ground_state": {"method": "r²SCAN+U", "program": "dft", "energy_above_hull_meV_per_atom": 7, "magnetic_order": "antiferromagnetic"}, "notes_on_the_results": {"notes": ["The static permittivity is too unsure to count as a result. A vibration at Γ is imaginary, at 448i cm⁻¹, so in r²SCAN+U the crystal would distort, unless zero-point motion or heat holds it. The ions' response holds only at a minimum. Moving the atoms along the vibration at 448i cm⁻¹ would lower the space group to R3. From the electrons and the real vibrations alone, the static permittivity would be 10.7 in the plane of a and b and 12.9 along c, with a mean of 11.4.", "The lowest optical vibration's kinetic energy is 100% F, and the highest one's 93% O.", "Where the gap without exact exchange is narrow or closed, as it is here, HSE06's electronic permittivity can be far off.", "For comparison, the crystal was relaxed again and calculated wholly in PBEsol, with a U of 3.5 eV on Fe. Its volume there is 0.7% smaller. That gives a mean electronic permittivity of 3.79 and no firm static one, with the lowest vibration at 301i cm⁻¹. That relaxation, and any run in PBEsol with phonons or Berry phases, count in this record's times, but not in its values.", "The remaining notes are on the crystal's structure and ground state.", "The crystal's relaxation began in space group I-43m with 19 atoms in the primitive cell, and didn't keep that symmetry."]}, "run_times": {"this_property": ["r²SCAN+U finite-difference Γ-point phonons with their ground state (38 atoms, 54 k-points, spin-polarised): 2.3 h on 16 vCPUs (AMD EPYC).", "r²SCAN+U single point with Berry-phase polarisation, 25 runs (38 atoms, 5×5×5 k-mesh, spin-polarised): 4.3 to 17 min each on 32 vCPUs (AMD EPYC), summing to 4.5 h.", "HSE06 single point (38 atoms, 3×3×3 k-mesh, spin-polarised): 15 min on 16 vCPUs (AMD EPYC).", "HSE06 DFPT permittivity and Born charges with their ground state (38 atoms, 3×3×3 k-mesh, spin-polarised): 96 min on 32 vCPUs (AMD EPYC).", "PBEsol+U single point, 2 runs (38 atoms, 3×3×3 k-mesh, spin-polarised): 38 to 42 s each on 4 vCPUs (AMD EPYC).", "PBEsol+U search for the lowest filling of the orbitals (38 atoms, 4 k-points, spin-polarised, light settings): 1.9 min on 4 vCPUs (AMD EPYC).", "PBEsol+U relaxation, 2 runs (38 atoms, spin-polarised): 32 s (108 k-points, 2 steps) and 44 s (3×3×3 k-mesh, 9 steps) on 16 vCPUs (AMD EPYC).", "PBEsol+U single point with band energies, 2 runs (38 atoms, 108 k-points, spin-polarised): 30 s (bands at 3 k-points) and 59 s (bands at 27 k-points) on 16 vCPUs (AMD EPYC).", "PBEsol+U DFPT Γ-point phonons, permittivity and Born charges with their ground state (38 atoms, 54 k-points, 96-point k-mesh for the field's response in a reduced basis, spin-polarised): 3.1 h on 32 vCPUs (AMD EPYC).", "Together these used 337 vCPU-hours."]}}